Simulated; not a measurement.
{"formula": "Ag2MgGeS4", "space_group": "I-4", "property": "point defect", "of": {"defect": "Al on Mg's site"}, "method": {"name": "HSE06 supercell at one k-point, with the atoms held where r²SCAN left them after a search in PBEsol, and corrected for its size", "program": "VASP 6.6.1, with our DFT code for the band gap and the permittivities, and pydefect 0.10.1 for the correction", "known_error": "Twenty donors' levels were 0.13 eV from measured ones on average, but the eight deeper than 0.1 eV were 0.3 off and the worst 1.2."}, "notes": ["Charges from +1 to −3 were calculated, in a supercell of 48 atoms whose images lie 10.6 Å apart. There, at one mean-value k-point, away from Γ, VASP relaxed 18 defect structures with PBEsol, and then, with r²SCAN, the best at each charge that the defect held. A relaxation stops, often at its first step in the second functional, once it is predicted to gain under 4 meV more in the first or 8 meV in the second, and that gain is counted. One that runs out of steps may have up to 50 meV left. The size correction (after Kumagai and Oba) uses a static permittivity of 7.9 to 8.3 by axis.", "Only the nearest neighbours are listed, so longer bonds may be left out.", "The remaining notes are on the crystal's structure and ground state.", "r²SCAN puts Cu's and Ag's filled d levels too high, so such a compound's gap is typically 0.6 to 1.1 eV too narrow, and can close."], "caution": "Some of these results are doubtful; see the notes after them.", "values": {"host_band_gap_eV": 2.43, "stable_charges": null, "transition_levels": [{"charges": "+1/-1", "above_valence_band_eV": null, "below_conduction_band_eV": null}]}, "structure": {"cell": {"a": 5.754, "c": 10.812}, "sites": [["Ag", "2a", 0, 0, 0], ["Ag", "2c", 0, 0.5, 0.25], ["Mg", "2b", 0, 0, 0.5], ["Ge", "2d", 0, 0.5, 0.75], ["S", "8g", 0.217, 0.2689, 0.6314]], "relaxed_in": "r²SCAN", "starting_structure": "a calculated one, made by putting other elements into a structure from the Materials Project or the Crystallography Open Database and relaxing it with the learned potential PET-OMat"}, "ground_state": {"method": "r²SCAN", "program": "our DFT code", "energy_above_hull_meV_per_atom": 3, "magnetic_order": "none"}, "notes_on_the_results": {"notes": ["VASP then ran HSE06 on five of the defect's structures and on the perfect cell, with the atoms held. Those are the states that were stable in r²SCAN or might become so, and the hybrid hasn't tested any other charge. The valence-band top is the perfect cell's highest level, moved by r²SCAN's step from its k-point to the true top, and the gap of 2.4 eV is HSE06's by our DFT code.", "As the Fermi level rises through the gap, the defect's charge seems to go from +1 to −1. (+1/−1) isn't settled: at a charge of 0, the study in r²SCAN, with self-interaction taken out, traps its electron, and the hybrid binds it less than that study does, and by under 0.6 eV if at all, on a structure from that study. Whatever that state's energy, the charges +1 and −1 cross 2.31 eV above the valence-band top and 0.11 eV below the conduction-band bottom, so the donor level is at least that deep. The charge of −1 may not be stable at all, since the state at a charge of 0 may lie lower.", "Counting from the valence-band top, the study from r²SCAN's energies, in the same gap, has (+1/0) at 2.01 eV; (0/−1) unsettled at 2.41 eV. That study's energy at a charge of 0 isn't plain r²SCAN's, whose self-interaction tends to spread a carrier. The trapped electron's energy is taken from its orbital, as calculated in the same structure without that carrier. Not all of that study's levels are settled.", "At a charge of +1, it has 4 S at 2.29 Å, where Mg had 4 S at 2.44 Å. At a charge of −1, it has 4 S at 2.14 to 2.34 Å, where Mg had 4 S at 2.44 Å, and lies 0.4 Å off the site, and one S atom has moved 0.7 Å towards the defect's site.", "With self-interaction taken out, the study in r²SCAN traps an electron 0.42 eV from the conduction-band bottom, at a charge of 0. Methods can differ by half an eV or more on such a carrier, even on one structure.", "These further numbers aren't settled. A state at a charge of 0 isn't counted, since a carrier is bound less than in r²SCAN with its self-interaction taken out. If it is counted, then by HSE06's own states, at +1, 0, −1 and −2, the metastable (+1/0) lies 0.06 eV below the conduction-band bottom.", "HSE06 often makes so wide a gap too narrow, by a few tenths of an eV or, in the widest, by over 2 eV, so levels may lie further from one edge or both than is given, and one just inside the true gap may be missed."]}, "run_times": {"this_property": ["Our DFT code, r²SCAN single point (8 atoms, 4×4×4 k-mesh): 7 s on 4 vCPUs (AMD EPYC).", "Our DFT code, HSE06 single point with band energies (8 atoms, 4×4×4 k-mesh, bands at 1 k-point): 36 s on 16 vCPUs (AMD EPYC).", "Our DFT code, r²SCAN single point with band energies (8 atoms, 5×5×5 k-mesh, bands at 4 k-points): 7 s on 4 vCPUs (AMD EPYC).", "Our DFT code, r²SCAN DFPT Γ-point phonons, permittivity and Born charges with their ground state (8 atoms, 75 k-points, further k-points of its own for the field's response): 33 s on 16 vCPUs (AMD EPYC).", "pydefect, finite-size charge corrections, 31 runs: 2 to 4 s each on 4 vCPUs, summing to 67 s.", "Its runs, timed or not, include those on the perfect crystal, and the semilocal search for the defect's structures."]}}